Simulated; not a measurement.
{"formula": "MnV2O6", "space_group": "C2/m", "property": "magnetic ordering temperature, exchange couplings and magnons", "method": {"name": "r²SCAN+U (U = 1.7 eV on Mn and 1 eV on V) fit to collinear orders' energies, with a classical Monte Carlo", "program": "The DFT code and UppASD 6.0.2", "known_error": "On oxides and fluorides with a U it was mostly too low, and came within a quarter of the measured ordering temperature for 7 of 9 in our first test but only 1 of 11 in a second, where it gave 0.1 to 2 times the measured one, and it was far too high for a ferromagnetic iodide."}, "notes": ["These values belong to the calculated collinear order, which may well not be the real one, and another order would have others.", "The couplings are from the energies of collinear orders, with the relaxed crystal held. 16 runs were made, in cells of up to 36 atoms. The k-meshes have 24 to 54 points.", "The Curie–Weiss temperature is much rougher than an ordering temperature, and can have the wrong sign where couplings compete.", "A coupling's neighbours are the number of such pairs that an atom of its first site has, on average.", "With the same couplings, quantum spins S would have mean-field and Curie–Weiss temperatures (S + 1)/S times as large as these classical ones.", "With a U the couplings and magnons may still be too strong. Classical spins order too low, which can hide that in the temperature.", "The remaining notes are on the crystal's structure and ground state.", "In our tests on oxides of divalent Mn or Ni, the gap in r²SCAN with a U was mostly too narrow, by up to 1.8 eV.", "r²SCAN+U can choose the wrong magnetic order, or give one to a crystal that really has none."], "caution": "Some of these results are doubtful; see the notes after them.", "values": {"curie_temperature_K": 33, "mean_field_temperature_K": 82, "curie_weiss_temperature_K": 82, "model_keeps_the_order": true, "magnon_bandwidth_meV": 15, "mean_spins_with_what_they_induce_μB": {"Mn": 5.0}, "chief_couplings": [{"pair": "Mn–Mn", "distance_Å": 3.54, "neighbours": 2, "J_meV": 7.76}, {"pair": "Mn–Mn", "distance_Å": 5.18, "neighbours": 4, "J_meV": 1.43}]}, "structure": {"cell": {"a": 9.741, "b": 3.544, "c": 6.939, "beta": 101.26}, "sites": [["Mn", "2a", 0, 0, 0], ["V", "4i", 0.2417, 0, 0.6833], ["O", "4i", 0.0914, 0, 0.7549], ["O", "4i", 0.2379, 0, 0.392], ["O", "4i", 0.3721, 0, 0.8828]], "relaxed_in": "r²SCAN+U (U = 1.7 eV on Mn and 1 eV on V)", "starting_structure": "a calculated one from the Materials Project"}, "measured": ["The measured magnetic order of its Mn atoms is antiferromagnetic, down to 5 K, by magnetisation measurements, on a polycrystal (Hsu et al., Crystals, 2025).", "The measured Néel temperature of its Mn atoms is 20 K, from magnetisation measurements, on a polycrystal (Hsu et al., Crystals, 2025).", "A real order can be non-collinear, or repeat over a longer distance than any of the few arrangements that are calculated."], "ground_state": {"method": "r²SCAN+U", "program": "dft", "energy_above_hull_meV_per_atom": 0, "magnetic_order": "ferromagnetic", "kind_of_order_is_decided_in_this_method": false}, "notes_on_the_results": {"notes": ["They are fitted to E = −Σ J e·e over pairs of unit vectors, so a positive J favours parallel spins. There are 5 couplings, out to 7.2 Å, which take in those of longer bonds. Of the couplings, 3 are too small to tell from none, and taken as none. The fit misses the energies by 0.13 meV per spin, where those energies span 19 meV per spin.", "All of one atom's couplings add up to: Mn +21.2 meV.", "In the model this order is stable against every small turn, so no spiral, canting or other order lies lower.", "In one direction its order has next to no stiffness, since its layers or chains are hardly coupled or since couplings cancel, and a lone layer or chain of such spins never quite orders. So the Monte Carlo's figure is only an estimate: the temperature at which the order spreads across the finite sample that was simulated, or across one of its layers. Whether and where the real crystal orders would depend on its anisotropy and on quantum fluctuations, which are left out.", "The magnons are from linear spin-wave theory without anisotropy, and some spins twist almost freely, at least in one direction, so no stiffness is given for the long waves.", "The remaining notes are on the crystal's structure and ground state.", "The magnetic order is undecided, since the lowest states are too close to rank with confidence.", "The gap depends on the order: in r²SCAN+U and on the same k-points, another state, with opposed spins and no net moment, has a gap that is 0.11 eV wider."]}, "run_times": {"this_property": ["r²SCAN+U single point, 4 runs (18 atoms, spin-polarised): from 16 s (48 k-points) to 19 s (54 k-points) on 4 vCPUs (AMD EPYC), summing to 69 s.", "r²SCAN+U single point, 12 runs (spin-polarised): from 8 s (18 atoms, 48 k-points) to 27 s (36 atoms, 36 k-points) on 16 vCPUs, summing to 3.3 min.", "UppASD, classical Heisenberg Monte Carlo temperature scan with the model's ground state and spin waves (1 spin and 3 couplings per cell, supercells of some thousands of spins): 16 s on 16 vCPUs (Intel Xeon).", "Together these used 62 vCPU-minutes."]}}